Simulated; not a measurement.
{"material": "Ca on 6H-SiC(000-1)", "family": "contacts to silicon carbide", "design": {"semiconductor": "6H-SiC", "face": "(000-1)", "contact": "Ca"}, "name": "Ca on 6H-SiC(000-1)", "semiconductor": "6H-SiC", "semiconductor_face": "(000-1)", "contact": "Ca", "contact_structure": "fcc", "contact_space_group": "Fm-3m", "spin": "none, so any magnetic order is left out", "terminating_element": null, "segregated_element": null, "method": "Periodic cells of alternating semiconductor and contact, each with two interfaces and its own orientation of the contact, which takes the strain. The learned potential PET-MAD chose each cell's endings and arrangement. Our DFT code then relaxed all but the semiconductor's middle in r²SCAN (PAW, 480 eV). A barrier joins r²SCAN's Fermi level to the bulk's HSE06 band edges through the electrostatic potential in that middle, with spin–orbit coupling in the valence edge. It is the named face's, and the interface energy is the mean of that face's and the opposite one's. The interface energy is against the bulk semiconductor and the strained contact, whose strain energy is the learned potential's, at the chemical potentials given, which are in the middle of any range that is left free, and against the pure element for any added atoms. That with no reservoir has each cell at the potentials that favour it least, of those that the two crystals allow. A relaxation has settled once its forces are under 0.12 eV/Å and the next step promises under 0.03 eV, or once they are under 0.35 eV/Å and two steps have gained under 0.03 eV.", "check_against_measurements": {"summary": "This method failed its comparison with measurements on such contacts. Against 8 published barriers of cleanly laid or reacted contacts on bare 6H-SiC, it was 0.39 eV off (root mean square), and 0.18 eV too high on average. Seven more, on oxygen-covered 3C-SiC, were 0.71 eV too low. Over all 15, the difference between two contacts was 0.51 eV off, which is worse than the 0.41 eV of predicting none, and had the right sign in only 12 of 23 pairs that differ by 0.2 eV or more. Most compounds, and interface energies, are unchecked. The calculated gaps are 0.11 to 0.14 eV under the measured ones in Hara's thesis (Kyoto University). So these values are this method's, and aren't known to be a real contact's.", "properties": {}}, "notes": ["on this polar face the barrier is rough, as the potential's slope in the semiconductor's middle is followed in a straight line to the face", "every interface is clean and at 0 K; the search lets the outer 3 to 4 Å of each crystal mix, which for a reactive metal can take up most or all of the contact, as that may be only 11 Å thick", "the search is short and can miss the lowest arrangement, and the barriers have no image lowering or band bending", "the k-mesh is shifted to leave out the zone's centre, so states at a band's very edge aren't sampled; a negative barrier means that the Fermi level lies in the band, and its size is rough", "VASP supplied the band edges' small steps from the k-mesh to the true extrema, and the spin–orbit shift", "the search could add or remove outer atoms, so the element that meets the contact needn't be the one that usually ends this face"], "caution": "Some of these results are doubtful; see the notes after them.", "electron_barrier_eV": 2.33, "hole_barrier_eV": 0.58, "hse06_band_gap_eV": 2.91, "interface_energy_J_per_m2": 0.92, "interface_energy_with_no_reservoir_J_per_m2": 1.01, "values_are": "means over the cells", "cells_without_a_result": 0, "barrier_standard_error_eV": 0.19, "barrier_standard_error_is": "from the 0.27 eV by which such a contact's cells usually scatter", "chemical_potentials_against_the_elements_eV": {"Si": -0.36, "C": -0.36, "Ca": 0.0}, "cells": [{"contact_face": "(111)", "contact_strains_percent": [3.4, 3.4], "area_angstrom2": 57.4, "formula": "C63Ca21Si65", "electron_barrier_eV": 2.35, "hole_barrier_eV": 0.56, "interface_energy_J_per_m2": 0.82, "rough_electron_barrier_at_the_opposite_face_eV": 0.97, "k_mesh": [4, 4, 1], "largest_force_eV_per_angstrom": 0.129, "relaxation_settled": true, "thickest_mixed_layer_angstrom": 2.0, "contact_atoms": 21, "contact_atoms_over_3.6_angstrom_from_the_semiconductors": 8, "structure_from_the_learned_potential": {"lattice_angstrom": [[6.153, 5.329, 0.0], [-7.692, 2.664, 0.0], [1.981, -0.406, 38.322]], "species": ["Ca", "Ca", "Ca", "Ca", "Si", "Si", "Si", "Si", "Si", "Si", "Si", "Si", "C", "C", "C", "C", "C", "C", "C", "Si", "Si", "Si", "Si", "Si", "Si", "Si", "C", "C", "C", "C", "C", "C", "C", "Si", "Si", "Si", "Si", "Si", "Si", "Si", "C", "C", "C", "C", "C", "C", "C", "Si", "Si", "Si", "Si", "Si", "Si", "Si", "C", "C", "C", "C", "C", "C", "C", "Si", "Si", "Si", "Si", "Si", "Si", "Si", "C", "C", "C", "C", "C", "C", "C", "Si", "Si", "Si", "Si", "Si", "Si", "Si", "C", "C", "C", "C", "C", "C", "C", "Si", "Si", "Si", "Si", "Si", "Si", "Si", "C", "C", "C", "C", "C", "C", "C", "Si", "Si", "Si", "Si", "Si", "Si", "Si", "C", "C", "C", "C", "C", "C", "C", "Si", "Si", "Si", "Si", "Si", "Si", "Si", "C", "C", "C", "C", "C", "C", "C", "Ca", "Ca", "Ca", "Ca", "Ca", "Si", "Ca", "Ca", "Ca", "Ca", "Ca", "Ca", "Ca", "Ca", "Ca", "Ca", "Ca", "Ca"], "cartesian_positions_angstrom": [[0.029, 5.349, -13.084], [3.49, 3.734, -12.984], [-3.117, 3.121, -12.967], [1.159, 1.159, -12.967], [-1.556, 0.891, -12.16], [-4.617, 4.442, -10.511], [-1.559, 4.464, -10.501], [1.535, 4.412, -10.501], [0.026, 7.118, -10.498], [4.645, 4.532, -10.267], [-0.098, 1.761, -10.265], [-3.016, 1.704, -10.267], [-3.08, 3.529, -9.835], [3.099, 3.564, -9.831], [-6.176, 3.571, -9.832], [-0.026, 3.566, -9.808], [-1.518, 6.238, -9.808], [1.541, 6.192, -9.809], [-1.541, 0.889, -9.507], [-3.074, 3.554, -7.901], [3.076, 3.555, -7.899], [-6.155, 3.553, -7.899], [-0.008, 3.563, -7.892], [-1.526, 6.221, -7.892], [1.536, 6.207, -7.892], [-1.538, 0.889, -7.699], [-3.075, 5.33, -7.289], [1.537, 2.666, -7.287], [-4.615, 2.665, -7.289], [0.0, 5.33, -7.272], [-1.511, 7.982, -7.222], [3.053, 5.313, -7.222], [-1.54, 2.695, -7.223], [-4.613, 2.667, -5.367], [-3.077, 5.329, -5.367], [-1.538, 2.682, -5.333], [0.001, 5.329, -5.36], [0.017, -0.008, -5.333], [1.541, 2.664, -5.366], [3.063, 5.321, -5.333], [-6.145, 3.556, -4.726], [3.077, 3.545, -4.726], [-3.082, 3.558, -4.726], [-1.539, 6.208, -4.724], [-1.537, 0.888, -4.727], [0.009, 3.556, -4.724], [1.532, 6.223, -4.724], [-6.153, 3.553, -2.831], [3.077, 3.553, -2.831], [-3.077, 3.553, -2.831], [-1.538, 6.217, -2.831], [-1.538, 0.888, -2.831], [0.0, 3.553, -2.831], [1.538, 6.217, -2.831], [0.0, 1.776, -2.204], [1.538, 4.441, -2.204], [-4.615, 4.441, -2.204], [4.615, 4.441, -2.204], [-3.077, 1.776, -2.204], [-1.538, 4.441, -2.204], [0.0, 7.105, -2.204], [0.0, 1.776, -0.317], [1.538, 4.441, -0.317], [-4.615, 4.441, -0.317], [4.615, 4.441, -0.317], [-3.077, 1.776, -0.317], [-1.538, 4.441, -0.317], [0.0, 7.105, -0.317], [-4.615, 2.664, 0.307], [-3.077, 5.329, 0.307], [-1.538, 2.664, 0.307], [0.0, 5.329, 0.307], [0.0, 0.0, 0.307], [1.538, 2.664, 0.307], [3.077, 5.329, 0.307], [-4.615, 2.664, 2.2], [-3.077, 5.329, 2.2], [-1.538, 2.664, 2.2], [0.0, 5.329, 2.2], [0.0, 0.0, 2.2], [1.538, 2.664, 2.2], [3.077, 5.329, 2.2], [0.0, 1.776, 2.831], [1.538, 4.441, 2.831], [-4.615, 4.441, 2.831], [4.615, 4.441, 2.831], [-3.077, 1.776, 2.831], [-1.538, 4.441, 2.831], [0.0, 7.105, 2.831], [0.001, 1.775, 4.727], [1.538, 4.441, 4.724], [-4.616, 4.439, 4.726], [4.617, 4.442, 4.725], [-3.078, 1.773, 4.724], [-1.536, 4.437, 4.724], [0.003, 7.104, 4.724], [-6.153, 3.549, 5.352], [3.076, 3.555, 5.344], [-3.077, 3.547, 5.345], [-1.534, 6.215, 5.343], [-1.54, 0.889, 5.35], [0.002, 3.552, 5.352], [1.539, 6.215, 5.354], [-1.531, 6.215, 7.234], [3.072, 3.558, 7.237], [-3.076, 3.541, 7.238], [-1.543, 0.891, 7.246], [0.007, 3.55, 7.249], [-6.156, 3.545, 7.25], [1.54, 6.214, 7.255], [-3.076, 5.327, 7.806], [6.14, 5.325, 7.847], [1.543, 2.657, 7.854], [-1.529, 2.667, 7.862], [-4.615, 2.656, 7.867], [0.007, 5.325, 7.876], [3.075, 5.332, 7.877], [-3.073, 5.327, 9.683], [6.107, 5.313, 9.757], [1.577, 2.627, 9.768], [-1.525, 2.706, 9.781], [-4.623, 2.691, 9.788], [-0.014, 5.306, 9.799], [3.106, 5.326, 9.802], [-3.071, 3.589, 10.375], [-1.566, 6.2, 10.386], [-6.189, 3.52, 10.388], [3.108, 3.535, 10.387], [-1.544, 0.919, 10.444], [0.041, 3.539, 10.443], [1.542, 6.216, 10.491], [-0.137, 7.064, 12.161], [0.057, 1.752, 12.202], [1.702, 4.32, 12.214], [-3.096, 2.017, 12.228], [-3.109, 5.37, 12.358], [-5.029, 3.795, 14.081], [0.445, 6.757, 15.721], [4.324, 5.32, 15.59], [-2.612, 4.018, 15.744], [1.175, 2.78, 15.854], [-1.884, 6.306, 18.936], [1.993, 4.974, 18.921], [-4.976, 3.598, 18.968], [-1.098, 2.245, 18.964], [3.473, 3.132, 22.046], [-0.355, 4.546, 22.05], [0.398, 0.495, 22.471], [-3.372, 1.852, 22.068]]}, "structure_relaxed_in_r2scan": {"lattice_angstrom": [[6.153, 5.329, 0.0], [-7.692, 2.664, 0.0], [1.997, -0.422, 38.355]], "species": ["Ca", "Ca", "Ca", "Ca", "Si", "Si", "Si", "Si", "Si", "Si", "Si", "Si", "C", "C", "C", "C", "C", "C", "C", "Si", "Si", "Si", "Si", "Si", "Si", "Si", "C", "C", "C", "C", "C", "C", "C", "Si", "Si", "Si", "Si", "Si", "Si", "Si", "C", "C", "C", "C", "C", "C", "C", "Si", "Si", "Si", "Si", "Si", "Si", "Si", "C", "C", "C", "C", "C", "C", "C", "Si", "Si", "Si", "Si", "Si", "Si", "Si", "C", "C", "C", "C", "C", "C", "C", "Si", "Si", "Si", "Si", "Si", "Si", "Si", "C", "C", "C", "C", "C", "C", "C", "Si", "Si", "Si", "Si", "Si", "Si", "Si", "C", "C", "C", "C", "C", "C", "C", "Si", "Si", "Si", "Si", "Si", "Si", "Si", "C", "C", "C", "C", "C", "C", "C", "Si", "Si", "Si", "Si", "Si", "Si", "Si", "C", "C", "C", "C", "C", "C", "C", "Ca", "Ca", "Ca", "Ca", "Ca", "Si", "Ca", "Ca", "Ca", "Ca", "Ca", "Ca", "Ca", "Ca", "Ca", "Ca", "Ca", "Ca"], "cartesian_positions_angstrom": [[0.021, 5.333, -13.053], [3.379, 3.768, -12.912], [-3.042, 3.194, -12.9], [1.195, 1.042, -12.906], [-1.544, 0.89, -12.183], [-4.616, 4.443, -10.526], [-1.553, 4.472, -10.517], [1.522, 4.41, -10.514], [0.031, 7.106, -10.514], [4.653, 4.531, -10.287], [-0.096, 1.763, -10.287], [-3.017, 1.699, -10.284], [-3.08, 3.53, -9.844], [3.1, 3.564, -9.84], [-6.172, 3.567, -9.84], [-0.031, 3.556, -9.793], [-1.52, 6.242, -9.792], [1.55, 6.189, -9.796], [-1.537, 0.889, -9.515], [-3.074, 3.549, -7.907], [3.08, 3.557, -7.905], [-6.158, 3.554, -7.905], [-0.011, 3.556, -7.89], [-1.53, 6.226, -7.89], [1.54, 6.206, -7.89], [-1.538, 0.889, -7.71], [-3.076, 5.328, -7.285], [1.54, 2.666, -7.285], [-4.616, 2.665, -7.286], [-0.0, 5.329, -7.269], [-1.516, 7.987, -7.218], [3.059, 5.313, -7.219], [-1.544, 2.688, -7.219], [-4.615, 2.667, -5.366], [-3.079, 5.327, -5.366], [-1.541, 2.681, -5.335], [0.0, 5.329, -5.359], [0.016, -0.006, -5.334], [1.54, 2.663, -5.366], [3.064, 5.319, -5.334], [-6.147, 3.556, -4.726], [3.076, 3.545, -4.726], [-3.083, 3.556, -4.726], [-1.54, 6.211, -4.728], [-1.538, 0.889, -4.728], [0.006, 3.554, -4.727], [1.534, 6.222, -4.727], [-6.153, 3.553, -2.831], [3.077, 3.553, -2.831], [-3.077, 3.553, -2.831], [-1.538, 6.217, -2.831], [-1.538, 0.888, -2.831], [0.0, 3.553, -2.831], [1.538, 6.217, -2.831], [0.0, 1.776, -2.204], [1.538, 4.441, -2.204], [-4.615, 4.441, -2.204], [4.615, 4.441, -2.204], [-3.077, 1.776, -2.204], [-1.538, 4.441, -2.204], [0.0, 7.105, -2.204], [0.0, 1.776, -0.317], [1.538, 4.441, -0.317], [-4.615, 4.441, -0.317], [4.615, 4.441, -0.317], [-3.077, 1.776, -0.317], [-1.538, 4.441, -0.317], [0.0, 7.105, -0.317], [-4.615, 2.664, 0.307], [-3.077, 5.329, 0.307], [-1.538, 2.664, 0.307], [0.0, 5.329, 0.307], [0.0, 0.0, 0.307], [1.538, 2.664, 0.307], [3.077, 5.329, 0.307], [-4.615, 2.664, 2.2], [-3.077, 5.329, 2.2], [-1.538, 2.664, 2.2], [0.0, 5.329, 2.2], [0.0, 0.0, 2.2], [1.538, 2.664, 2.2], [3.077, 5.329, 2.2], [0.0, 1.776, 2.831], [1.538, 4.441, 2.831], [-4.615, 4.441, 2.831], [4.615, 4.441, 2.831], [-3.077, 1.776, 2.831], [-1.538, 4.441, 2.831], [0.0, 7.105, 2.831], [-0.0, 1.776, 4.727], [1.537, 4.442, 4.724], [-4.615, 4.441, 4.725], [4.616, 4.441, 4.724], [-3.078, 1.774, 4.723], [-1.538, 4.439, 4.724], [0.003, 7.105, 4.724], [-6.152, 3.551, 5.346], [3.074, 3.556, 5.339], [-3.078, 3.548, 5.341], [-1.533, 6.216, 5.339], [-1.542, 0.888, 5.345], [-0.0, 3.554, 5.347], [1.538, 6.216, 5.35], [-1.532, 6.216, 7.23], [3.072, 3.559, 7.23], [-3.077, 3.544, 7.233], [-1.544, 0.892, 7.24], [0.005, 3.552, 7.244], [-6.156, 3.547, 7.242], [1.539, 6.214, 7.25], [-3.078, 5.328, 7.804], [6.141, 5.327, 7.841], [1.543, 2.66, 7.846], [-1.532, 2.668, 7.857], [-4.616, 2.656, 7.864], [0.006, 5.327, 7.873], [3.074, 5.333, 7.872], [-3.075, 5.328, 9.667], [6.104, 5.311, 9.74], [1.576, 2.629, 9.746], [-1.529, 2.71, 9.766], [-4.62, 2.698, 9.771], [-0.024, 5.303, 9.786], [3.109, 5.322, 9.789], [-3.073, 3.592, 10.38], [-1.572, 6.2, 10.381], [-6.187, 3.524, 10.376], [3.106, 3.532, 10.386], [-1.546, 0.918, 10.431], [0.037, 3.537, 10.431], [1.543, 6.215, 10.487], [-0.12, 7.086, 12.087], [0.051, 1.739, 12.135], [1.662, 4.32, 12.129], [-3.083, 1.995, 12.163], [-3.102, 5.34, 12.317], [-5.069, 3.77, 14.069], [0.434, 6.826, 15.771], [4.358, 5.348, 15.653], [-2.737, 3.95, 15.814], [1.156, 2.733, 15.855], [-1.848, 6.246, 19.005], [2.043, 4.95, 18.945], [-4.969, 3.562, 19.072], [-1.068, 2.253, 18.99], [3.51, 3.108, 22.075], [-0.293, 4.567, 22.056], [0.419, 0.495, 22.66], [-3.297, 1.841, 22.094]]}}, {"contact_face": "(100)", "contact_strains_percent": [-0.5, -4.3], "area_angstrom2": 73.8, "formula": "C81Ca26Si83", "electron_barrier_eV": 2.3, "hole_barrier_eV": 0.61, "interface_energy_J_per_m2": 1.02, "rough_electron_barrier_at_the_opposite_face_eV": 1.26, "k_mesh": [6, 2, 1], "largest_force_eV_per_angstrom": 0.212, "relaxation_settled": true, "thickest_mixed_layer_angstrom": 0.0, "contact_atoms": 26, "contact_atoms_over_3.6_angstrom_from_the_semiconductors": 13, "structure_from_the_learned_potential": {"lattice_angstrom": [[4.615, 2.664, 0.0], [-9.23, 10.658, 0.0], [-3.222, 3.092, 37.3]], "species": ["Ca", "Ca", "Ca", "Ca", "Ca", "Ca", "Ca", "Ca", "Ca", "Ca", "Si", "Si", "Si", "Si", "Si", "Si", "Si", "Si", "Si", "Si", "Si", "C", "C", "C", "C", "C", "C", "C", "C", "C", "Si", "Si", "Si", "Si", "Si", "Si", "Si", "Si", "Si", "C", "C", "C", "C", "C", "C", "C", "C", "C", "Si", "Si", "Si", "Si", "Si", "Si", "Si", "Si", "Si", "C", "C", "C", "C", "C", "C", "C", "C", "C", "Si", "Si", "Si", "Si", "Si", "Si", "Si", "Si", "Si", "C", "C", "C", "C", "C", "C", "C", "C", "C", "Si", "Si", "Si", "Si", "Si", "Si", "Si", "Si", "Si", "C", "C", "C", "C", "C", "C", "C", "C", "C", "Si", "Si", "Si", "Si", "Si", "Si", "Si", "Si", "Si", "C", "C", "C", "C", "C", "C", "C", "C", "C", "Si", "Si", "Si", "Si", "Si", "Si", "Si", "Si", "Si", "C", "C", "C", "C", "C", "C", "C", "C", "C", "Si", "Si", "Si", "Si", "Si", "Si", "Si", "Si", "Si", "C", "C", "C", "C", "C", "C", "C", "C", "C", "Si", "Si", "Si", "Si", "Si", "Si", "Si", "Si", "Si", "C", "C", "C", "C", "C", "C", "C", "C", "C", "Ca", "Ca", "Ca", "Ca", "Ca", "Ca", "Ca", "Ca", "Ca", "Ca", "Ca", "Ca", "Ca", "Ca", "Ca", "Ca"], "cartesian_positions_angstrom": [[3.831, 2.804, -16.081], [-2.808, 8.784, -16.012], [-6.418, 9.798, -15.999], [-3.755, 4.96, -15.839], [0.195, 3.958, -15.746], [-1.617, 2.333, -13.048], [-5.09, 7.452, -13.019], [-1.96, 6.303, -13.009], [1.586, 1.415, -12.966], [-4.163, 11.21, -12.921], [0.682, 6.936, -12.831], [0.289, 4.494, -12.473], [0.063, 7.13, -10.461], [-3.12, 7.147, -10.435], [-6.128, 12.448, -10.43], [-0.019, 1.81, -10.401], [-7.665, 9.793, -10.42], [-1.452, 4.421, -10.378], [-4.625, 9.719, -10.384], [-1.611, 9.766, -10.36], [1.461, 4.435, -10.312], [-1.516, 6.228, -9.873], [-4.634, 6.218, -9.79], [-4.601, 11.542, -9.809], [1.541, 0.914, -9.798], [3.052, 3.568, -9.791], [-3.044, 3.562, -9.775], [-6.172, 8.883, -9.74], [-3.102, 8.869, -9.709], [-0.003, 3.53, -9.633], [-1.532, 6.227, -7.914], [-4.622, 6.219, -7.888], [-4.611, 11.543, -7.892], [-7.688, 11.553, -7.888], [3.071, 3.557, -7.875], [1.55, 6.225, -7.866], [-6.161, 8.878, -7.858], [-3.09, 8.877, -7.843], [-0.0, 3.544, -7.794], [-3.067, 5.341, -7.275], [4.614, 2.667, -7.278], [-1.538, 7.988, -7.261], [-6.154, 10.662, -7.266], [0.001, 5.345, -7.254], [-4.626, 7.983, -7.244], [-3.085, 10.658, -7.245], [1.549, 2.658, -7.236], [-1.547, 2.659, -7.226], [-6.152, 10.661, -5.358], [-4.618, 7.99, -5.348], [-3.08, 10.66, -5.349], [-3.072, 5.334, -5.361], [-1.535, 7.99, -5.356], [-1.543, 2.661, -5.338], [-0.0, 5.338, -5.35], [0.002, 0.002, -5.362], [1.546, 2.661, -5.343], [1.538, 0.886, -4.723], [-6.155, 8.883, -4.723], [-4.617, 11.55, -4.724], [-4.613, 6.214, -4.725], [-3.075, 8.88, -4.725], [1.538, 6.222, -4.721], [-1.539, 6.218, -4.722], [3.08, 3.55, -4.718], [0.001, 3.555, -4.724], [1.538, 0.888, -2.831], [-6.153, 8.882, -2.831], [-4.615, 11.546, -2.831], [-4.615, 6.217, -2.831], [-3.077, 8.882, -2.831], [1.538, 6.217, -2.831], [-1.538, 6.217, -2.831], [3.077, 3.553, -2.831], [0.0, 3.553, -2.831], [0.0, 1.776, -2.204], [-7.692, 9.77, -2.204], [-6.153, 12.434, -2.204], [-1.538, 9.77, -2.204], [-4.615, 9.77, -2.204], [0.0, 7.105, -2.204], [-3.077, 7.105, -2.204], [1.538, 4.441, -2.204], [-1.538, 4.441, -2.204], [0.0, 1.776, -0.317], [-7.692, 9.77, -0.317], [-6.153, 12.434, -0.317], [-1.538, 9.77, -0.317], [-4.615, 9.77, -0.317], [0.0, 7.105, -0.317], [-3.077, 7.105, -0.317], [1.538, 4.441, -0.317], [-1.538, 4.441, -0.317], [-6.153, 10.658, 0.307], [-4.615, 7.993, 0.307], [-3.077, 10.658, 0.307], [-3.077, 5.329, 0.307], [-1.538, 7.993, 0.307], [-1.538, 2.664, 0.307], [0.0, 5.329, 0.307], [0.0, 0.0, 0.307], [1.538, 2.664, 0.307], [-6.153, 10.658, 2.2], [-4.615, 7.993, 2.2], [-3.077, 10.658, 2.2], [-3.077, 5.329, 2.2], [-1.538, 7.993, 2.2], [-1.538, 2.664, 2.2], [0.0, 5.329, 2.2], [0.0, 0.0, 2.2], [1.538, 2.664, 2.2], [0.0, 1.776, 2.831], [-7.692, 9.77, 2.831], [-6.153, 12.434, 2.831], [-1.538, 9.77, 2.831], [-4.615, 9.77, 2.831], [0.0, 7.105, 2.831], [-3.077, 7.105, 2.831], [1.538, 4.441, 2.831], [-1.538, 4.441, 2.831], [0.002, 1.774, 4.722], [-7.69, 9.766, 4.724], [-6.152, 12.433, 4.722], [-1.539, 9.766, 4.73], [-4.616, 9.765, 4.725], [-0.001, 7.103, 4.729], [-3.079, 7.101, 4.73], [1.538, 4.44, 4.723], [-1.54, 4.439, 4.724], [1.542, 0.883, 5.338], [-6.152, 8.877, 5.352], [-4.614, 11.54, 5.342], [-4.618, 6.213, 5.36], [-3.078, 8.877, 5.355], [1.538, 6.216, 5.35], [-1.541, 6.214, 5.354], [3.078, 3.554, 5.338], [-0.003, 3.552, 5.34], [-0.002, 3.548, 7.235], [-4.616, 11.541, 7.238], [-7.688, 11.538, 7.234], [3.076, 3.554, 7.233], [-1.54, 6.208, 7.252], [-3.073, 3.549, 7.25], [-6.151, 8.881, 7.252], [-3.081, 8.879, 7.254], [-4.62, 6.211, 7.263], [1.536, 2.661, 7.818], [-9.23, 10.651, 7.822], [0.004, 5.325, 7.851], [-3.074, 10.657, 7.854], [-1.537, 2.666, 7.855], [-6.148, 10.653, 7.858], [-1.548, 7.983, 7.867], [-3.08, 5.322, 7.872], [-4.618, 7.989, 7.874], [1.533, 2.634, 9.726], [4.588, 2.672, 9.732], [0.034, 5.297, 9.764], [-3.083, 10.695, 9.766], [-1.574, 7.968, 9.78], [-3.069, 5.342, 9.795], [-6.174, 10.692, 9.79], [-1.516, 2.625, 9.787], [-4.596, 7.986, 9.797], [1.517, 0.898, 10.354], [3.074, 3.526, 10.349], [-4.612, 11.567, 10.406], [0.024, 3.538, 10.402], [-4.634, 6.201, 10.416], [-3.089, 8.904, 10.426], [-1.519, 6.187, 10.426], [-6.16, 8.895, 10.441], [-3.064, 3.536, 10.435], [-1.551, 9.741, 12.139], [-0.02, 7.095, 12.134], [-4.735, 9.88, 12.19], [-1.495, 4.261, 12.189], [1.772, 3.453, 12.364], [-8.37, 10.413, 12.359], [-3.147, 7.044, 15.276], [-5.957, 11.786, 15.588], [-0.416, 2.199, 15.557], [0.547, 5.932, 15.667], [-6.88, 8.114, 15.692], [-8.263, 10.453, 18.48], [-4.55, 9.371, 18.554], [-1.794, 4.676, 18.437], [1.904, 3.542, 18.412], [-0.857, 8.379, 18.492]]}, "structure_relaxed_in_r2scan": {"lattice_angstrom": [[4.615, 2.664, 0.0], [-9.23, 10.658, 0.0], [-3.205, 3.14, 37.159]], "species": ["Ca", "Ca", "Ca", "Ca", "Ca", "Ca", "Ca", "Ca", "Ca", "Ca", "Si", "Si", "Si", "Si", "Si", "Si", "Si", "Si", "Si", "Si", "Si", "C", "C", "C", "C", "C", "C", "C", "C", "C", "Si", "Si", "Si", "Si", "Si", "Si", "Si", "Si", "Si", "C", "C", "C", "C", "C", "C", "C", "C", "C", "Si", "Si", "Si", "Si", "Si", "Si", "Si", "Si", "Si", "C", "C", "C", "C", "C", "C", "C", "C", "C", "Si", "Si", "Si", "Si", "Si", "Si", "Si", "Si", "Si", "C", "C", "C", "C", "C", "C", "C", "C", "C", "Si", "Si", "Si", "Si", "Si", "Si", "Si", "Si", "Si", "C", "C", "C", "C", "C", "C", "C", "C", "C", "Si", "Si", "Si", "Si", "Si", "Si", "Si", "Si", "Si", "C", "C", "C", "C", "C", "C", "C", "C", "C", "Si", "Si", "Si", "Si", "Si", "Si", "Si", "Si", "Si", "C", "C", "C", "C", "C", "C", "C", "C", "C", "Si", "Si", "Si", "Si", "Si", "Si", "Si", "Si", "Si", "C", "C", "C", "C", "C", "C", "C", "C", "C", "Si", "Si", "Si", "Si", "Si", "Si", "Si", "Si", "Si", "C", "C", "C", "C", "C", "C", "C", "C", "C", "Ca", "Ca", "Ca", "Ca", "Ca", "Ca", "Ca", "Ca", "Ca", "Ca", "Ca", "Ca", "Ca", "Ca", "Ca", "Ca"], "cartesian_positions_angstrom": [[3.814, 2.78, -16.052], [-2.788, 8.744, -15.948], [-6.419, 9.756, -15.962], [-3.774, 4.89, -15.787], [0.187, 3.913, -15.655], [-1.621, 2.201, -12.957], [-5.034, 7.471, -12.899], [-1.954, 6.242, -12.955], [1.554, 1.248, -12.85], [-4.204, 11.198, -12.83], [0.687, 6.861, -12.835], [0.258, 4.428, -12.47], [0.053, 7.154, -10.454], [-3.122, 7.162, -10.472], [-6.099, 12.478, -10.469], [-0.007, 1.835, -10.421], [-7.648, 9.803, -10.448], [-1.455, 4.437, -10.371], [-4.642, 9.721, -10.405], [-1.638, 9.762, -10.365], [1.479, 4.438, -10.306], [-1.519, 6.24, -9.866], [-4.637, 6.235, -9.795], [-4.589, 11.551, -9.828], [1.556, 0.933, -9.816], [3.07, 3.586, -9.789], [-3.048, 3.573, -9.78], [-6.171, 8.882, -9.739], [-3.121, 8.872, -9.704], [-0.001, 3.557, -9.625], [-1.531, 6.229, -7.916], [-4.622, 6.224, -7.896], [-4.607, 11.551, -7.913], [-7.68, 11.568, -7.907], [3.072, 3.569, -7.88], [1.556, 6.225, -7.862], [-6.162, 8.884, -7.864], [-3.09, 8.881, -7.851], [0.001, 3.553, -7.789], [-3.067, 5.343, -7.285], [4.621, 2.679, -7.29], [-1.535, 7.989, -7.267], [-6.151, 10.672, -7.272], [0.002, 5.352, -7.255], [-4.627, 7.987, -7.248], [-3.088, 10.663, -7.247], [1.552, 2.669, -7.233], [-1.542, 2.667, -7.223], [-6.15, 10.665, -5.363], [-4.62, 7.989, -5.357], [-3.077, 10.661, -5.355], [-3.077, 5.337, -5.368], [-1.541, 7.992, -5.363], [-1.541, 2.667, -5.34], [0.001, 5.343, -5.354], [0.002, 0.002, -5.37], [1.546, 2.663, -5.345], [1.537, 0.887, -4.73], [-6.151, 8.886, -4.728], [-4.613, 11.551, -4.731], [-4.618, 6.214, -4.73], [-3.079, 8.88, -4.728], [1.538, 6.227, -4.726], [-1.541, 6.218, -4.73], [3.082, 3.555, -4.724], [0.004, 3.561, -4.726], [1.538, 0.888, -2.831], [-6.153, 8.882, -2.831], [-4.615, 11.546, -2.831], [-4.615, 6.217, -2.831], [-3.077, 8.882, -2.831], [1.538, 6.217, -2.831], [-1.538, 6.217, -2.831], [3.077, 3.553, -2.831], [0.0, 3.553, -2.831], [0.0, 1.776, -2.204], [-7.692, 9.77, -2.204], [-6.153, 12.434, -2.204], [-1.538, 9.77, -2.204], [-4.615, 9.77, -2.204], [0.0, 7.105, -2.204], [-3.077, 7.105, -2.204], [1.538, 4.441, -2.204], [-1.538, 4.441, -2.204], [0.0, 1.776, -0.317], [-7.692, 9.77, -0.317], [-6.153, 12.434, -0.317], [-1.538, 9.77, -0.317], [-4.615, 9.77, -0.317], [0.0, 7.105, -0.317], [-3.077, 7.105, -0.317], [1.538, 4.441, -0.317], [-1.538, 4.441, -0.317], [-6.153, 10.658, 0.307], [-4.615, 7.993, 0.307], [-3.077, 10.658, 0.307], [-3.077, 5.329, 0.307], [-1.538, 7.993, 0.307], [-1.538, 2.664, 0.307], [0.0, 5.329, 0.307], [0.0, 0.0, 0.307], [1.538, 2.664, 0.307], [-6.153, 10.658, 2.2], [-4.615, 7.993, 2.2], [-3.077, 10.658, 2.2], [-3.077, 5.329, 2.2], [-1.538, 7.993, 2.2], [-1.538, 2.664, 2.2], [0.0, 5.329, 2.2], [0.0, 0.0, 2.2], [1.538, 2.664, 2.2], [0.0, 1.776, 2.831], [-7.692, 9.77, 2.831], [-6.153, 12.434, 2.831], [-1.538, 9.77, 2.831], [-4.615, 9.77, 2.831], [0.0, 7.105, 2.831], [-3.077, 7.105, 2.831], [1.538, 4.441, 2.831], [-1.538, 4.441, 2.831], [0.002, 1.777, 4.72], [-7.689, 9.767, 4.724], [-6.15, 12.433, 4.721], [-1.541, 9.766, 4.731], [-4.617, 9.766, 4.726], [-0.003, 7.102, 4.731], [-3.08, 7.102, 4.73], [1.539, 4.443, 4.723], [-1.54, 4.439, 4.725], [1.542, 0.887, 5.34], [-6.153, 8.878, 5.355], [-4.613, 11.543, 5.344], [-4.618, 6.214, 5.364], [-3.082, 8.877, 5.357], [1.537, 6.217, 5.354], [-1.543, 6.213, 5.356], [3.079, 3.553, 5.34], [0.0, 3.553, 5.342], [-0.006, 3.555, 7.235], [-4.613, 11.537, 7.238], [-7.684, 11.54, 7.232], [3.079, 3.558, 7.231], [-1.542, 6.212, 7.255], [-3.074, 3.552, 7.253], [-6.151, 8.881, 7.254], [-3.083, 8.877, 7.257], [-4.622, 6.21, 7.268], [1.538, 2.667, 7.818], [-9.225, 10.652, 7.824], [0.002, 5.328, 7.86], [-3.074, 10.656, 7.862], [-1.536, 2.667, 7.861], [-6.148, 10.655, 7.865], [-1.551, 7.984, 7.881], [-3.079, 5.323, 7.888], [-4.622, 7.99, 7.89], [1.53, 2.632, 9.702], [4.583, 2.674, 9.711], [0.031, 5.294, 9.758], [-3.088, 10.697, 9.76], [-1.579, 7.966, 9.78], [-3.067, 5.347, 9.794], [-6.177, 10.702, 9.777], [-1.512, 2.618, 9.772], [-4.592, 7.989, 9.796], [1.516, 0.907, 10.342], [3.078, 3.523, 10.334], [-4.618, 11.575, 10.408], [0.026, 3.53, 10.402], [-4.632, 6.203, 10.425], [-3.091, 8.907, 10.437], [-1.52, 6.186, 10.438], [-6.168, 8.905, 10.449], [-3.062, 3.528, 10.442], [-1.544, 9.745, 12.105], [-0.019, 7.1, 12.101], [-4.728, 9.88, 12.142], [-1.489, 4.261, 12.139], [1.77, 3.453, 12.307], [-8.359, 10.403, 12.302], [-3.181, 7.056, 15.247], [-5.956, 11.788, 15.556], [-0.462, 2.133, 15.568], [0.518, 5.927, 15.64], [-6.857, 8.129, 15.647], [-8.224, 10.465, 18.424], [-4.535, 9.35, 18.506], [-1.826, 4.678, 18.401], [1.903, 3.548, 18.392], [-0.881, 8.369, 18.43]]}}], "notes_on_the_results": {"notes": ["in 1 of its 2 cells the two crystals have mixed, so the interface isn't abrupt: the barrier there is that of the mixed layer found, and not of the contact's own crystal and face, and the interface energy includes the heat of that reaction, as far as this thin cell and short search let it go", "the search could add or remove atoms at the chemical potentials given, as if from a reservoir, and the interface energy includes what that gained; had the two crystals been their only source, with pure elements left over, the same cells would give 1.01 J/m², or less if those elements reacted in turn"]}, "run_times": ["structure search with the learned potential PET-MAD, 3 runs (149 to 190 atoms): 610 to 774 s each on 16 vCPUs (AMD EPYC).", "r²SCAN relaxation in our DFT code, 2 runs (149 to 190 atoms): 148 to 440 s each on 16 vCPUs (AMD EPYC).", "r²SCAN single point in our DFT code (149 atoms): 447 s on 16 vCPUs (Intel Xeon).", "r²SCAN single point in our DFT code (190 atoms): 151 s on 16 vCPUs (Intel Xeon)."]}